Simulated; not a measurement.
{"formula": "Ca4LaO(BO3)3", "space_group": "Cm", "property": "the elastic constants, and the bulk, shear and Young's moduli", "method": {"name": "small strains, starting from the crystal as relaxed in vdW-DF2", "program": "VASP 6.6.1", "run_in": "vdW-DF2", "as_run": ["VASP strained the relaxed crystal, in vdW-DF2."], "in_general": "The cell is strained slightly along each independent direction, its atoms are relaxed, and the elastic constants are read from the stresses, in the ground state's own method and magnetic order. The moduli are Hill's means for a dense polycrystal at 0 K. They say how a perfect crystal gives at first, and nothing of when it yields or breaks. Our DFT code, VASP or ABINIT gives the forces and stresses, and our own scripts fit the constants to them. Outside our DFT code they also relax the atoms, and they correct VASP's stress for its cutoff."}, "notes": ["VASP strained the relaxed crystal, in vdW-DF2."], "values": {"bulk_modulus_in_GPa": 93, "shear_modulus_in_GPa": 40, "Young's_modulus_in_GPa": 105}, "structure": {"cell": {"a": 8.279, "b": 16.401, "c": 3.678, "beta": 101.28}, "sites": [["Ca", "4b", 0, 0.1145, 0], ["Ca", "4b", 0.1286, 0.3191, 0.3357], ["La", "2a", 0.3551, 0, 0.6671], ["B", "2a", 0.7416, 0, 0.3757], ["B", "4b", 0.3112, 0.1969, 0.7544], ["O", "2a", 0.1727, 0, 0.082], ["O", "2a", 0.5696, 0, 0.2781], ["O", "4b", 0.159, 0.1703, 0.5577], ["O", "4b", 0.3209, 0.2713, 0.9373], ["O", "4b", 0.3251, 0.426, 0.4237], ["O", "4b", 0.4524, 0.1493, 0.7618]], "relaxed_in": "vdW-DF2", "starting_structure": "a measured one from the Crystallography Open Database"}, "notes_on_the_results": {"notes": ["Elastic constants in GPa (atoms relaxed under strains of about 1%, x along a and y in the plane of a and b): C₁₁ = 149, C₁₂ = 59.5, C₁₃ = 73.7, C₂₂ = 154, C₂₃ = 58.2, C₃₃ = 147, C₄₄ = 32.3, C₅₅ = 39.2, C₆₆ = 45.0, C₁₅ = 1.1, C₂₅ = 1.8, C₃₅ = 5.6, C₄₆ = 6.0.", "A polycrystal, by Hill's mean: bulk modulus 92.5 GPa, shear modulus 39.9 GPa, Young's modulus 105 GPa, Poisson's ratio 0.31."]}, "run_times": {"this_calculation": ["The learned potential PET-OMat, finite-difference Hessian to precondition DFT's relaxation, 9 runs (18 atoms): 17 to 27 s each on 4 vCPUs (AMD EPYC), summing to 3.3 min.", "VASP, vdW-DF2 relaxation in a fixed cell for the elastic constants, 9 runs (18 atoms, 81 k-points): from 3.7 min (3 steps) to 8.6 min (6 steps) on 32 vCPUs, summing to 49 min.", "Together these used 27 vCPU-hours."]}}